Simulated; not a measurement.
{"material": "amorphous SiO₂/largely crystalline HfO₂ with an oxide layer of 50% Ca and 50% Na", "family": "dipole layers between amorphous silica and largely crystalline hafnia", "design": {"dopant": "Na", "codopant": "Ca", "share": 50}, "added_cations_1e14_per_cm2": {"Ca": 3.63, "Na": 3.63}, "method": "Learned potentials made this structure. NEP89 quenched the two films, and PET-MAD relaxed them, and then, with every mass set to 25 u, melted the middle of the stack at 5000 K, held it at 3200 K for 4.5 ps, cooled it to 1400 K in 9 ps and then to 100 K, and relaxed it. r²SCAN at 500 eV (PAW, Γ point, dipole correction) then relaxed it for up to 12 steps, towards 0.12 eV/Å. Atoms tagged 0 stayed where the potentials put them, and those tagged 2 moved as one body. The undoped stacks' and crystalline oxides' values were calculated beforehand in the DFT code, with the same PAW files. A threshold shift is the vacuum step of a blank, which is the same stack with a layer of HfO₂, less this stack's.", "check_against_measurements": "This method missed its check: for six elements, differences between mean shifts were 0.32 V off, where 0.25 was allowed and predicting no change gives 0.44. That supports a large change's direction, and not its size. The other quantities are unchecked. No measured shift was compared for Ca. No measured shift was compared for Na.", "limits": "There is no silicon channel, gate metal or fixed charge, and the layer was put at the interface by hand. The potentials have no explicit long-range electrostatics. PET-MAD's energies favour large dipoles more than r²SCAN's do, so it probably exaggerates differences between layers. The slab's free faces can set its gap. The melt's height is fixed by an assumed volume for each oxide, which the added thickness mostly repeats.", "note": "This is one small glass. Its step scatters from glass to glass by 0.6 to 1.2 V, depending on the layer, so only the mean of many is a prediction. A state's shares are as the DFT code divides it among the atoms, and another division would give other shares.", "zero_of_the_shifts": "The blank only adds HfO₂ to HfO₂, which should shift nothing, yet its vacuum step lies 0.26 ± 0.05 V from that of the stack with no layer, for an unknown cause. So the zero of these shifts is unsure by about that much, and those from the blank were mostly more negative than the measured ones.", "threshold_shift_of_all_cells_V": {"mean": -1.185, "standard_error": 0.087, "cells": 128, "mean_from_the_stack_with_no_layer": -0.92}, "r2SCAN": {"vacuum_step_hafnia_less_silica_eV": -0.063, "slab_gap_eV": 3.699, "highest_filled_state_shares": {"Si": 0.0, "O": 0.94, "Hf": 0.05, "Ca": 0.01, "Na": 0.0}, "lowest_empty_state_shares": {"Si": 0.16, "O": 0.63, "Hf": 0.08, "Ca": 0.06, "Na": 0.06}, "threshold_shift_V": -1.465, "largest_force_left_eV_per_angstrom": 0.093, "dopants": {"Ca": {"effective_coordination_number": 4.69, "oxygen_bond_angstrom": 2.378, "share_of_its_oxygens_on_Si": 0.71, "share_of_its_oxygens_on_Hf": 0.53}, "Na": {"effective_coordination_number": 4.0, "oxygen_bond_angstrom": 2.336, "share_of_its_oxygens_on_Si": 0.56, "share_of_its_oxygens_on_Hf": 0.62}}, "Si_O_Si_bridges": 40, "oxygens_on_one_Si": 16, "O_O_bonds": 0}, "structure_from_the_learned_potentials": {"cell_angstrom": [10.5, 10.5, 28.0], "elements": "Si O O O O O O O O O Si O Si O O Si Si Si O O O O Si O O O O O Si O O Si O O O Si Si O O O O O O O O Si O Si O O Si Si Si O Si Si Si Si O O Si O O Si O O O Si O O Si O O O Hf Hf Hf O O Hf Hf O O O O Hf O O O Hf O O Hf O O O Hf O O Hf Hf Hf O Hf O O O O Hf O Hf O O O Hf Hf O O O O Hf O Hf O Hf O O O O Hf O O O O O O O Hf O O O O Hf Hf O Ca O Na Na Na O Ca Ca O Ca Na O O", "tags": "10111111100010110000100100100100111111000100100010111111100011001100011121121111111122221112121212122121122122222111212221212212122211211121122211111111111111", "positions_angstrom": [[8.018, 4.13, 12.683], [1.604, 3.578, 8.43], [8.962, 1.652, 9.403], [0.35, 2.777, 10.672], [8.225, 3.362, 11.242], [7.958, 9.705, 9.644], [6.754, 0.297, 11.835], [7.855, 5.711, 12.206], [5.318, 9.155, 10.344], [5.848, 6.997, 8.792], [1.526, 3.075, 6.896], [8.261, 9.441, 5.165], [9.886, 8.024, 15.716], [1.726, 1.472, 6.831], [9.882, 7.274, 11.52], [0.644, 6.732, 10.616], [8.939, 3.014, 5.812], [4.393, 4.19, 6.838], [9.164, 0.213, 7.288], [5.529, 4.785, 5.78], [2.759, 9.811, 9.899], [5.599, 0.946, 5.994], [9.341, 0.075, 5.671], [1.922, 6.573, 11.603], [7.541, 5.536, 7.35], [2.897, 3.779, 6.233], [3.628, 10.471, 12.788], [0.413, 10.182, 5.409], [8.28, 0.438, 8.609], [3.294, 5.06, 13.209], [4.138, 5.215, 8.071], [7.196, 8.347, 5.798], [0.297, 5.29, 9.982], [7.462, 8.253, 11.651], [0.298, 10.135, 10.227], [9.306, 2.224, 10.849], [1.275, 9.333, 9.28], [9.448, 3.855, 13.49], [1.435, 9.415, 7.649], [3.192, 10.084, 5.761], [8.231, 4.339, 5.108], [9.49, 1.25, 12.108], [5.116, 2.912, 7.534], [6.744, 0.899, 8.324], [8.247, 6.666, 9.641], [7.1, 5.345, 5.79], [7.702, 2.66, 6.835], [7.386, 6.855, 8.293], [3.561, 7.704, 8.892], [7.171, 6.848, 5.11], [1.17, 3.934, 9.926], [4.43, 6.367, 9.141], [2.682, 0.29, 14.055], [8.458, 1.294, 14.708], [4.114, 9.196, 9.26], [8.286, 6.915, 11.245], [6.837, 9.588, 10.851], [1.708, 10.411, 6.392], [7.702, 8.119, 7.327], [9.097, 1.572, 5.02], [7.889, 10.406, 15.397], [9.037, 9.269, 14.963], [4.488, 10.1, 7.99], [6.295, 1.896, 7.132], [0.941, 7.746, 9.435], [4.287, 0.471, 17.113], [5.653, 8.899, 5.815], [4.717, 10.113, 6.381], [10.487, 3.394, 6.322], [2.503, 4.08, 10.836], [3.062, 5.368, 11.679], [4.299, 5.921, 10.715], [4.709, 6.11, 22.98], [3.844, 5.656, 18.679], [5.265, 4.139, 18.079], [6.148, 9.613, 21.454], [2.885, 2.441, 16.425], [4.833, 3.251, 16.352], [6.092, 6.278, 19.361], [2.154, 9.611, 17.6], [7.268, 6.468, 17.737], [2.853, 9.676, 15.24], [8.713, 2.142, 18.963], [8.856, 7.353, 16.797], [2.267, 6.112, 22.929], [0.897, 2.612, 21.448], [9.96, 9.611, 22.98], [5.033, 0.862, 21.162], [5.888, 5.565, 16.64], [7.776, 0.383, 18.904], [0.96, 9.315, 19.258], [10.282, 7.862, 21.165], [10.152, 1.979, 13.967], [5.034, 7.861, 21.167], [5.927, 8.109, 17.428], [10.283, 4.362, 21.164], [4.782, 8.874, 15.814], [2.267, 2.612, 22.921], [8.813, 9.268, 19.072], [8.813, 4.36, 22.557], [6.15, 2.611, 21.458], [8.975, 4.068, 19.288], [9.96, 6.111, 22.98], [10.111, 7.85, 18.748], [1.763, 1.014, 17.322], [5.033, 4.36, 21.166], [2.309, 0.859, 20.966], [7.488, 4.307, 17.927], [0.898, 6.112, 21.454], [2.267, 9.615, 22.927], [3.561, 4.359, 22.554], [7.518, 2.614, 22.936], [7.561, 4.357, 20.973], [1.016, 6.243, 19.288], [2.075, 4.62, 18.689], [4.483, 7.664, 18.814], [7.561, 0.867, 20.973], [0.433, 3.445, 18.988], [7.56, 7.861, 20.972], [4.708, 9.611, 22.977], [3.561, 0.86, 22.552], [0.047, 7.026, 14.691], [6.147, 6.11, 21.456], [6.362, 10.1, 14.94], [3.562, 7.86, 22.555], [7.518, 9.615, 22.927], [6.008, 10.029, 19.356], [2.311, 4.363, 20.968], [3.431, 2.881, 18.556], [8.812, 7.861, 22.556], [9.961, 2.61, 22.977], [10.282, 0.861, 21.162], [4.886, 7.536, 14.486], [5.888, 2.402, 19.252], [4.708, 2.609, 22.98], [2.186, 4.402, 16.699], [0.836, 2.729, 15.3], [4.37, 0.914, 19.003], [7.518, 6.112, 22.929], [3.387, 7.994, 17.139], [8.917, 6.139, 19.055], [2.31, 7.861, 20.971], [0.898, 9.612, 21.452], [8.813, 0.861, 22.556], [1.088, 0.46, 13.555], [1.133, 5.07, 14.752], [3.542, 9.515, 19.179], [2.04, 0.991, 11.262], [4.212, 8.323, 12.476], [7.196, 3.002, 15.898], [7.912, 0.34, 16.93], [5.531, 1.256, 13.379], [9.93, 9.582, 12.244], [0.446, 8.579, 16.872], [5.12, 5.263, 14.599], [10.297, 1.814, 17.439], [3.307, 1.726, 14.57], [6.732, 3.709, 13.556]]}, "structure_after_r2SCAN": {"cell_angstrom": [10.5, 10.5, 28.0], "elements": "Si O O O O O O O O O Si O Si O O Si Si Si O O O O Si O O O O O Si O O Si O O O Si Si O O O O O O O O Si O Si O O Si Si Si O Si Si Si Si O O Si O O Si O O O Si O O Si O O O Hf Hf Hf O O Hf Hf O O O O Hf O O O Hf O O Hf O O O Hf O O Hf Hf Hf O Hf O O O O Hf O Hf O O O Hf Hf O O O O Hf O Hf O Hf O O O O Hf O O O O O O O Hf O O O O Hf Hf O Ca O Na Na Na O Ca Ca O Ca Na O O", "tags": "10111111100010110000100100100100111111000100100010111111100011001100011121121111111122221112121212122121122122222111212221212212122211211121122211111111111111", "positions_angstrom": [[8.13, 4.285, 12.553], [1.604, 3.578, 8.43], [8.989, 1.624, 9.414], [0.364, 2.781, 10.675], [8.255, 3.41, 11.163], [7.974, 9.644, 9.537], [6.81, 0.527, 11.521], [7.798, 5.838, 12.11], [5.34, 9.17, 10.314], [5.848, 6.997, 8.792], [1.526, 3.075, 6.896], [8.261, 9.441, 5.165], [10.193, 8.578, 15.463], [1.726, 1.472, 6.831], [9.879, 7.358, 11.491], [0.608, 6.756, 10.6], [8.939, 3.014, 5.812], [4.393, 4.19, 6.838], [9.164, 0.213, 7.288], [5.529, 4.785, 5.78], [2.773, 9.778, 9.909], [5.599, 0.946, 5.994], [9.341, 0.075, 5.671], [1.87, 6.597, 11.615], [7.541, 5.536, 7.35], [2.897, 3.779, 6.233], [3.846, 10.881, 12.549], [0.413, 10.182, 5.409], [8.28, 0.438, 8.609], [3.434, 5.302, 13.182], [4.138, 5.215, 8.071], [7.196, 8.347, 5.798], [0.281, 5.306, 9.966], [7.445, 8.374, 11.633], [0.34, 10.133, 10.266], [9.308, 2.201, 10.866], [1.28, 9.326, 9.289], [9.638, 4.196, 13.207], [1.435, 9.415, 7.649], [3.192, 10.084, 5.761], [8.231, 4.339, 5.108], [9.522, 1.307, 12.176], [5.116, 2.912, 7.534], [6.744, 0.899, 8.324], [8.276, 6.733, 9.616], [7.1, 5.345, 5.79], [7.702, 2.66, 6.835], [7.386, 6.855, 8.293], [3.567, 7.722, 8.81], [7.171, 6.848, 5.11], [1.164, 3.956, 9.934], [4.422, 6.394, 9.102], [2.986, 0.765, 13.853], [8.93, 1.855, 14.805], [4.126, 9.192, 9.252], [8.284, 7.064, 11.206], [6.872, 9.673, 10.762], [1.708, 10.411, 6.392], [7.702, 8.119, 7.327], [9.097, 1.572, 5.02], [8.139, 10.964, 15.21], [9.268, 9.809, 14.8], [4.488, 10.1, 7.99], [6.295, 1.896, 7.132], [0.958, 7.735, 9.406], [4.621, 1.093, 16.86], [5.653, 8.899, 5.815], [4.717, 10.113, 6.381], [10.487, 3.394, 6.322], [2.487, 4.146, 10.869], [3.079, 5.464, 11.655], [4.284, 5.983, 10.67], [4.976, 6.693, 22.724], [4.104, 6.271, 18.449], [5.533, 4.783, 17.882], [6.415, 10.196, 21.198], [3.191, 3.024, 16.14], [5.074, 3.901, 16.123], [6.372, 6.841, 19.1], [2.445, 10.178, 17.356], [7.578, 7.044, 17.484], [3.167, 10.169, 15.044], [8.969, 2.695, 18.608], [9.224, 7.716, 16.432], [2.535, 6.695, 22.673], [1.165, 3.195, 21.192], [10.227, 10.195, 22.724], [5.3, 1.446, 20.906], [6.155, 6.17, 16.429], [8.078, 0.906, 18.68], [1.226, 9.896, 18.991], [10.549, 8.445, 20.91], [10.484, 2.417, 13.767], [5.302, 8.444, 20.911], [6.257, 8.69, 17.181], [10.551, 4.946, 20.908], [5.121, 9.409, 15.586], [2.535, 3.196, 22.666], [9.073, 9.755, 18.725], [9.081, 4.944, 22.301], [6.418, 3.195, 21.202], [9.228, 4.628, 19.035], [10.227, 6.695, 22.724], [10.443, 8.381, 18.511], [2.076, 1.584, 17.05], [5.301, 4.944, 20.91], [2.576, 1.443, 20.71], [7.753, 4.895, 17.68], [1.166, 6.696, 21.198], [2.535, 10.199, 22.671], [3.828, 4.943, 22.298], [7.786, 3.198, 22.68], [7.829, 4.941, 20.717], [1.303, 6.822, 19.035], [2.36, 5.192, 18.444], [4.805, 8.278, 18.59], [7.828, 1.45, 20.717], [0.696, 4.041, 18.725], [7.828, 8.445, 20.716], [4.976, 10.194, 22.722], [3.829, 1.443, 22.296], [0.387, 7.833, 14.24], [6.415, 6.694, 21.2], [6.674, 10.672, 14.583], [3.83, 8.443, 22.3], [7.785, 10.198, 22.671], [6.283, 10.593, 19.119], [2.578, 4.947, 20.712], [3.693, 3.484, 18.292], [9.08, 8.444, 22.3], [10.229, 3.194, 22.721], [10.549, 1.444, 20.906], [5.182, 8.011, 14.326], [6.144, 3.018, 19.016], [4.976, 3.192, 22.724], [2.424, 5.0, 16.45], [1.221, 3.31, 14.956], [4.648, 1.514, 18.747], [7.786, 6.696, 22.673], [3.714, 8.583, 16.929], [9.199, 6.694, 18.813], [2.578, 8.445, 20.716], [1.166, 10.195, 21.196], [9.081, 1.444, 22.301], [1.383, 0.893, 13.404], [1.426, 5.655, 14.525], [3.814, 10.127, 18.93], [2.152, 1.106, 11.088], [4.318, 8.699, 12.421], [7.365, 3.285, 15.881], [7.89, 0.788, 16.738], [5.754, 1.701, 13.041], [10.283, 9.646, 12.474], [0.743, 9.105, 16.616], [5.401, 5.676, 14.451], [10.623, 2.465, 17.154], [3.647, 2.186, 14.329], [6.907, 3.833, 13.489]]}, "run_times": ["melt and quench of 2 cells with the learned potential PET-MAD, 64 runs (158 atoms): 2,185 to 5,118 s each on 4 vCPUs (AMD EPYC, Intel Xeon).", "r²SCAN relaxation, 128 runs (158 atoms): 114 to 1,376 s each on 16 vCPUs (AMD EPYC, Intel Xeon).", "HSE06 single point, 4 runs (158 atoms): 381 to 628 s each on 16 vCPUs (AMD EPYC)."]}